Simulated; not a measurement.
{"formula": "TaWB3", "space_group": "Cmcm", "property": "optical response and colour of a metal", "method": {"name": "r²SCAN", "program": "dft", "known_error": "In our tests on 21 metals, its reflectance near 633 nm missed the measured one by 4 percentage points in the median, but by 19 to 28 in copper, TiN and AuAl₂, and in an earlier test by 38 in VN."}, "notes": ["The spectrum is that of independent particles, without local fields or spin–orbit coupling. The free electrons' damping isn't calculated, but taken as 0.1 eV. The transitions between bands are smeared by 0.1 eV, and their lifetimes, which would smooth peaks and dips, are left out.", "A reflectance is a flat surface's at normal incidence, and the colour is that of its mirror reflection in daylight. They and ε are means over polarisations. The film is free-standing and has that mean ε, and the sunlight is AM1.5G. The sphere is far smaller than the wavelength, and a value for a range is a mean over photon energy.", "The lowest plasmon is taken as the first energy at which ε₁ rises through zero with an ε₂ under 2, or under 5 if that zero is sharp."], "values": {"unscreened_plasma_energy_of_free_electrons_eV": 5.69, "least_unscreened_plasma_energy_over_polarisations_eV": 3.85, "polarisation_of_plasmon_and_onset": "along c", "lowest_plasmon_eV": null, "interband_onset_eV": null, "reflectance_percent": {"450 nm": 59, "550 nm": 68, "633 nm": 69, "650 nm": 69}, "permittivity_at_633_nm": {"ε1": -15, "ε2": 30}, "interband_ε2": {"0.5 eV": 69, "0.75 eV": 63, "1 eV": 61, "1.25 eV": 56, "1.5 eV": 46, "2 eV": 29, "3 eV": 12, "5 eV": 10}, "plasmonic_quality_−ε1/ε2_at_633_nm": 0.48, "colour_CIELAB": {"L*": 86, "a*": -2, "b*": 8, "C*": 8}, "sunlight_absorbed_by_an_opaque_piece_percent": 31, "daylight_through_a_10_nm_film_percent": 17, "width_of_hyperbolic_range_eV": 0.0, "absorption_of_a_small_sphere_in_water_um2_per_um3": {"400 to 700 nm": 14, "700 to 1350 nm": 2.8}, "mean_interband_ε2_from_800_to_2500_nm": 58}, "structure": {"cell": {"a": 3.237, "b": 19.171, "c": 3.096}, "sites": [["Ta", "4c", 0, 0.0709, 0.25], ["W", "4c", 0, 0.7984, 0.25], ["B", "4c", 0, 0.3823, 0.25], ["B", "4c", 0, 0.4768, 0.25], ["B", "4c", 0, 0.6701, 0.25]], "relaxed_in": "r²SCAN", "starting_structure": "a guess, made by putting other elements into a structure that a learned potential had relaxed, and scaling its cell"}, "ground_state": {"method": "r²SCAN", "program": "dft", "energy_above_hull_meV_per_atom": 30, "magnetic_order": "none"}, "notes_on_the_results": {"notes": ["The free electrons' plasma energy is 5.69 eV (6.3 along a, 3.8 along b and 6.6 along c). The plasmon is given for light polarised along c, where the crystal conducts best. That polarisation's ε₁ first rises through zero at 3.94 eV, but with an ε₂ of 8.4 that is too damped to count as a plasmon. That polarisation has no plasmon up to 24 eV.", "Up to 8 eV, the mean ε₂ of the transitions between bands has a local peak of 12 at 5.5 eV. For light polarised along c, the ε₂ of the transitions between bands is already over 1 at 0.3 eV, the lowest energy that is looked at, so no onset is given.", "At 633 nm, depending on the polarisation, it reflects 66% along a, 74% along b and 67% along c, a contrast of 8 points.", "The absorption of a small sphere of it in water has no strong, clear peak between 0.5 and 5 eV, but rises to 38 μm² per μm³ by 5 eV. The sphere's plasmon needs ε₁ near −3.5 and a small ε₂.", "From 5.52 eV to 8 eV, the highest that is looked at, ε₁ is negative for one polarisation and positive for another, and that is the widest of several such stretches. But to count as hyperbolic it has to be larger in size than ε₂ in both, and no such range is 0.05 eV wide. Within that stretch it comes nearest at 6.59 eV, where ε is −2.5 + 11i along a, 0.43 + 8.9i along b and 2.5 + 11i along c."]}, "run_times": {"this_property": ["r²SCAN single point with independent-particle optics (10 atoms, 630 k-points, 315-point k-mesh for the optics, 92 bands, k·p interpolation between the k-points): 78 s on 4 vCPUs (AMD EPYC)."]}}